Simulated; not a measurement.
{"formula": "Dy2Cr2C3", "space_group": "C2/m", "property": "phonon-limited electrical resistivity", "method": {"name": "An attempt at harmonic phonons and their coupling to each spin's electrons by linear response in PBEsol, without spin–orbit coupling", "program": "our DFT code", "known_error": "It leaves out magnons and disorder of the spins, and in our tests it gave 0.24 to 0.79 times the measured resistivities of seven magnets that are ordered at 300 K, and Fe's current a polarisation of 21%, against 77% measured in a film (arXiv:2412.20531), but no crystal in those tests has 4f moments."}, "notes": ["It's in PBEsol since we don't run r²SCAN's linear response on magnets.", "The remaining notes are on the crystal's structure and ground state.", "Dy is calculated as trivalent, with its 4f electrons held in the core, so their moment and levels are left out. Its PAW file is pslibrary's, regenerated with an added f projector that was set by agreement with VASP.", "r²SCAN can give a metal moments that are too large, or that the real one lacks, and can choose the wrong order."], "structure": {"cell": {"a": 10.382, "b": 3.387, "c": 5.54, "beta": 105.72}, "sites": [["Dy", "4i", 0.3944, 0, 0.6828], ["Cr", "4i", 0.1563, 0, 0.8901], ["C", "2a", 0, 0, 0], ["C", "4i", 0.2869, 0, 0.2287]], "relaxed_in": "r²SCAN", "starting_structure": "a calculated one from the Materials Project"}, "values": {"resistivity_300K_microohm_cm": null}, "measured": ["The measured Néel temperature of its Dy atoms is 23 K (quoted by Reehuis et al., Journal of Magnetism and Magnetic Materials, 2002). The calculation holds the 4f electrons of Dy in the core, and so leaves out their moments."], "ground_state": {"method": "r²SCAN", "program": "our DFT code", "energy_above_hull_meV_per_atom": 0, "magnetic_order_without_4f_moments": "antiferromagnetic"}, "notes_on_the_results": {"notes": ["No value is given. PBEsol loses its moments, so the response would be of another state than the ground state's. Either state may be the real one."]}, "run_times": {"this_property": ["Our DFT code, PBEsol single point (14 atoms, 60 k-points, spin-polarised): 22 s on 4 vCPUs (Intel Xeon).", "Our DFT code, PBEsol single point, 2 runs (14 atoms, 486 k-points): 11 s and 38 s (spin-polarised) on 16 vCPUs (Intel Xeon).", "Our DFT code, PBEsol relaxation (14 atoms, 210 k-points, 8 steps): 33 s on 16 vCPUs (Intel Xeon).", "Together these used 23 vCPU-minutes."]}}